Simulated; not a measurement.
{"series": "ZrO2 with 2n Y on cation sites and n anion vacancies, in a cell of 32 formula units, as a (111) film at +2% strain", "what_changes": "the number n", "about": "These values are gathered from the members' own records, and the series may have further members that aren't given here. A pair of members is compared in the methods that have both. The methods disagree on it if two put it in opposite orders, each by more than any stated margin, and it's otherwise too close to tell if one is within that margin. Signs are counted likewise. A percentage is null where the mean size is within the margin. Agreement between methods doesn't show that they're right.", "quantities": [{"quantity": "the monoclinic (P2₁/c) phase's energy over that of the polar phase in the film's named orientation, in meV per formula unit"}, {"quantity": "the tetragonal (P4₂/nmc) phase's energy over that of the polar phase in the film's named orientation, in meV per formula unit"}, {"quantity": "the best-oriented polar phase's energy over that of the polar phase in the film's named orientation, in meV per formula unit"}, {"quantity": "the polar phase's gap, in eV", "methods_and_checks": ["DFT, from structures that the learned potential PET-MAD proposed. Each semilocal functional has its own relaxations, and any other method is a single point on those of r²SCAN+rVV10. A film is a bulk cell, strained from its own composition's stress-free polar phase. The gap counts a defect's level. The nearest checks against measurements follow. The HSE06 gap, against a film of Hf0.5Zr0.5O2: 6% too high on 1 value (mark 10%). This met our marks."], "agreement": {"margin": 0.03, "all methods": {"on_each_pair's_order": {"agree": 3, "disagree": 0}}, "r²SCAN against r²SCAN+rVV10": {"on_each_pair's_order": {"agree": 3, "disagree": 0}, "mean_difference": 0.0467, "mean_absolute_difference_as_percent_of_the_mean_size": 1.2}, "PBEsol against r²SCAN+rVV10": {"on_each_pair's_order": {"agree": 3, "disagree": 0}, "mean_difference": -0.447, "mean_absolute_difference_as_percent_of_the_mean_size": 11.1}, "HSE06 against r²SCAN+rVV10": {"on_each_pair's_order": {"agree": 3, "disagree": 0}, "mean_difference": 1.1, "mean_absolute_difference_as_percent_of_the_mean_size": 27.3}, "LDA against r²SCAN+rVV10": {"on_each_pair's_order": {"agree": 1, "disagree": 0}, "mean_difference": -0.47, "mean_absolute_difference_as_percent_of_the_mean_size": 11.5}}}, {"quantity": "the barrier to uniform reversal by the tetragonal structure, in meV per formula unit"}, {"quantity": "the barrier to uniform reversal across the cation planes, in meV per formula unit"}, {"quantity": "the barrier on the lowest free path found, in meV per formula unit"}, {"quantity": "the polarisation that reverses by the tetragonal structure, in μC/cm²", "methods_and_checks": ["DFT, from structures that the learned potential PET-MAD proposed. Each semilocal functional has its own relaxations, and any other method is a single point on those of r²SCAN+rVV10. A film is a bulk cell, strained from its own composition's stress-free polar phase. The nearest checks against measurements follow, for r²SCAN+rVV10. The polarisation by the tetragonal route, against spontaneous ones inferred from Y-doped HfO2 films: 12% off on 3 values (mark 20%). This met our marks. That polarisation, against √3 times the remanent one of (111) HfO2 films with Ce, Y or Zr: 2.1 times as large on 5 values (mark 20%); the changes are 46% off; 2 of 2 go the right way. This missed our marks. A remanent value counts only the part of a film that is polar and switches."], "agreement": {"margin": 0.3, "all methods": {"on_each_pair's_order": {"agree": 1, "disagree": 0}}, "r²SCAN against r²SCAN+rVV10": {"on_each_pair's_order": {"agree": 1, "disagree": 0}, "mean_difference": -2.5, "mean_absolute_difference_as_percent_of_the_mean_size": 5.6}, "PBEsol against r²SCAN+rVV10": {"on_each_pair's_order": {"agree": 1, "disagree": 0}, "mean_difference": 1.0, "mean_absolute_difference_as_percent_of_the_mean_size": 2.2}, "LDA against r²SCAN+rVV10": {"on_each_pair's_order": {"agree": 1, "disagree": 0}, "mean_difference": 3.3, "mean_absolute_difference_as_percent_of_the_mean_size": 7.4}}}, {"quantity": "the polarisation that reverses across the cation planes, in μC/cm²", "methods_and_checks": ["DFT, from structures that the learned potential PET-MAD proposed. Each semilocal functional has its own relaxations, and any other method is a single point on those of r²SCAN+rVV10. A film is a bulk cell, strained from its own composition's stress-free polar phase. The nearest checks against measurements follow, for r²SCAN+rVV10. The polarisation by the tetragonal route, against spontaneous ones inferred from Y-doped HfO2 films: 12% off on 3 values (mark 20%). This met our marks. That polarisation, against √3 times the remanent one of (111) HfO2 films with Ce, Y or Zr: 2.1 times as large on 5 values (mark 20%); the changes are 46% off; 2 of 2 go the right way. This missed our marks. A remanent value counts only the part of a film that is polar and switches."], "agreement": {"margin": 0.3, "all methods": {"on_each_pair's_order": {"agree": 0, "disagree": 0, "too_close_to_tell": 1}}, "r²SCAN against r²SCAN+rVV10": {"on_each_pair's_order": {"agree": 0, "disagree": 0, "too_close_to_tell": 1}, "mean_difference": 1.85, "mean_absolute_difference_as_percent_of_the_mean_size": 2.6}, "PBEsol against r²SCAN+rVV10": {"on_each_pair's_order": {"agree": 0, "disagree": 0, "too_close_to_tell": 1}, "mean_difference": -0.3, "mean_absolute_difference_as_percent_of_the_mean_size": 0.4}, "LDA against r²SCAN+rVV10": {"on_each_pair's_order": {"agree": 0, "disagree": 0, "too_close_to_tell": 1}, "mean_difference": -0.65, "mean_absolute_difference_as_percent_of_the_mean_size": 0.9}}}]}